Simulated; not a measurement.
{"formula": "CuPdSbS3", "space_group": "P2_12_12_1", "property": "point defect", "of": {"defect": "Te on Sb's site"}, "method": {"name": "r²SCAN supercell at one k-point, searched from several starting structures in PBEsol, corrected for its size, and set against HSE06's band edges", "program": "VASP 6.6.1, with our DFT code for the band edges and the permittivity, and pydefect 0.10.1 for the correction"}, "notes": ["Charges from +1 to −3 were calculated, in a supercell of 96 atoms whose images lie 12.6 Å apart. There, at one mean-value k-point, away from Γ, VASP relaxed 20 defect structures with PBEsol, and then, with r²SCAN, the best at each charge that the defect held. A relaxation stops, often at its first step in the second functional, once it is predicted to gain under 4 meV more in the first or 8 meV in the second, and that gain is counted. One that runs out of steps may have up to 50 meV left. The size correction (after Kumagai and Oba) uses a static permittivity of 20 to 29 by axis.", "The remaining notes are on the crystal's structure and ground state.", "r²SCAN puts Cu's and Ag's filled d levels too high, so such a compound's gap is typically 0.6 to 1.1 eV too narrow, and can close."], "caution": "Some of these results are doubtful; see the notes after them.", "values": {"host_band_gap_eV": 1.34, "stable_charges": [1, 0, -1], "transition_levels": [{"charges": "+1/0", "above_valence_band_eV": 0.89, "below_conduction_band_eV": 0.45}, {"charges": "0/-1", "above_valence_band_eV": 0.98, "below_conduction_band_eV": 0.37}], "formation_energy_with_fermi_level_at_valence_band_top_eV": {"+1": -0.34, "0": 0.55, "-1": 1.52, "-2": 3.35, "-3": 4.73}, "formation_energy_with_fermi_level_in_mid_gap_eV": 0.33, "growth_for_these_energies": {"favours_the_defect": "most", "chemical_potentials_from_elements_at_0_K_eV": {"Te": 0.0, "Sb": -0.83}, "in_equilibrium_with": ["elemental Te", "solid Cu₉Sb₄S₁₂ (structure by analogy)", "solid PdS₂ from the Materials Project", "solid PdTe₂ from the Materials Project"]}, "unpaired_electrons": {"+1": 0, "0": 1, "-1": 0}, "capture_of_a_carrier": {"charge_before": 0, "captures": "hole", "zero_phonon_line_eV": 0.89, "relaxation_energy_eV": 0.26, "mean_phonon_energy_meV": 16, "huang_rhys_factor": 16.4, "classical_barrier_to_nonradiative_capture_eV": 0.38, "emission_peak_if_radiative_eV": 0.63, "emission_width_at_300_K_eV": 0.28}}, "structure": {"cell": {"a": 5.013, "b": 7.557, "c": 12.714}, "sites": [["Cu", "4a", 0.0266, 0.1184, 0.4361], ["Pd", "4a", 0.0059, 0.6303, 0.7508], ["Sb", "4a", 0.0417, 0.1241, 0.1278], ["S", "4a", 0.2203, 0.1284, 0.9134], ["S", "4a", 0.2284, 0.6295, 0.9161], ["S", "4a", 0.2491, 0.379, 0.7054]], "relaxed_in": "r²SCAN", "starting_structure": "a calculated one from the Open Quantum Materials Database"}, "ground_state": {"method": "r²SCAN", "program": "our DFT code", "energy_above_hull_meV_per_atom": 0, "magnetic_order": "none"}, "notes_on_the_results": {"notes": ["Aligned by the mean electrostatic potential, HSE06's valence-band top lies 0.50 eV below r²SCAN's, and its conduction-band bottom 0.15 eV above r²SCAN's, whose gap is 0.70 eV with the supercell's settings. These values leave out spin–orbit coupling, which narrows the ground state's gap by 0.03 eV. Unless it is said below, a deep level stays put while those edges move, so its depth changes by that edge's shift.", "At a charge of +1, it has 4 S at 2.49 to 2.85 Å, where Sb had 4 S at 2.52 to 2.87 Å. At a charge of 0, with one unpaired electron and 51% of the atoms' spin on one Te and one S, it has 4 S at 2.51 to 2.97 Å, where Sb had 4 S at 2.52 to 2.87 Å, and lies 0.3 Å off the site. At a charge of −1, it has 2 S at 2.48 to 2.60 Å and 1 Pd at 3.00 Å, where Sb had 4 S at 2.52 to 2.87 Å (of which 2 S are now 3.10 to 3.16 Å away), and lies 0.5 Å off the site.", "At a charge of 0 the defect can capture a hole from the valence-band top, which frees 0.89 eV. The atoms then move, by 3.9 amu^½ Å in mass-weighted distance, and give 0.26 eV to phonons, so the emission peaks at 0.63 eV. By the forces that set off that motion, the phonons' mean energy is 16 meV, and so the Huang–Rhys factor is 16. That makes the band 0.15 eV wide at half its height in the cold, and 0.28 eV at 300 K. The two states' parabolas cross 0.38 eV up, which is the classical barrier to capture without light. Any error in HSE06's gap passes into these energies. Stiff modes rule the phonons' mean energy, so the Huang–Rhys factor is a lower bound. In our tests in GaN, this method's emission peaks were 0.15 to 0.9 eV too low.", "These further numbers aren't settled. At a charge of 0 the search for a trapped electron found one that is bound by 0.31 eV, but only 19% of it lies on its leading atom. The distortion that traps the electron costs 0.11 eV, so that its light would peak at 0.92 eV.", "With the Fermi level less than 0.34 eV above the valence-band top its energy is below zero, so it would form until it had pushed the Fermi level back.", "At a charge of −2 and −3, where it isn't stable, the last carriers may be the band's own, which only so small a cell holds near the defect. The charge 0 is stable by only 0.04 eV, which is within this method's error, so it may not be stable at all. Only the nearest neighbours are listed, so longer bonds may be left out."], "on_the_method": {"known_error": "Twenty donors' levels were 0.15 eV from measured ones on average, but the seven deeper than 0.1 eV were 0.4 off and the worst 1.4; formation energies were 0.5 eV off for Schottky and Frenkel pairs, nearly all in halides, and a like calculation of neutral oxygen vacancies was 0.8 eV off."}}, "run_times": {"this_property": ["Our DFT code, r²SCAN single point (24 atoms, 24 k-points): 25 s on 4 vCPUs (Intel Xeon 6975P-C).", "Our DFT code, HSE06 single point with band energies (24 atoms, 54 k-points, bands at 3 k-points): 5.2 min on 32 vCPUs (Intel Xeon).", "Our DFT code, r²SCAN single point with band energies (24 atoms, 48 k-points, bands at 4 k-points): 47 s on 4 vCPUs (Intel Xeon).", "Our DFT code, r²SCAN DFPT Γ-point phonons, permittivity and Born charges with their ground state (24 atoms, 96 k-points, further k-points of its own for the field's response): 9.1 min on 16 vCPUs (Intel Xeon).", "pydefect, finite-size charge corrections, 28 runs: 2 to 3 s each on 4 vCPUs, summing to 66 s.", "Its runs, timed or not, include those on the perfect crystal, and any on an element, but not those behind its hull of competing phases."]}}